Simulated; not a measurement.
{"formula": "PtSe2O5", "space_group": "C2/c", "property": "lattice thermal conductivity", "of": {"temperature_K": 300}, "method": {"name": "the phonons' Boltzmann equation with three-phonon, four-phonon and isotope scattering, and wave-like tunnelling between branches, on forces from r²SCAN+rVV10", "program": "The DFT code, phono3py 4.13 and FourPhonon 1.3, with our own scripts for the force constants", "known_error": "In our test of r²SCAN+rVV10 near 300 K on 14 crystals of layers or chains, and none of molecules, it was typically a factor of 1.4 from the measured value, and mostly too high."}, "notes": ["The crystal is taken as perfectly ordered, and any mixing of its elements on one kind of site, as in a solid solution, would usually lower the conductivity, and greatly if their masses differ widely.", "The conductivity is a mean over directions, for the perfect lattice as it is at 0 K, whether or not that survives to this temperature.", "The force constants were fitted to the forces in 86 randomly displaced supercells, with Born charges found by perturbation theory with r²SCAN.", "Across weak bonds the value is the least sure: in three layered crystals, other random supercells moved it by 11 to 24%, and the ratio of the best direction to the worst by up to 37%.", "The strongest bonds set the cubic forces' share, which says little of a loosely held atom.", "The carriers' medians are weighted by the heat that each mode carries, and that of the free path needn't be the product of the other two. These medians follow whichever modes still carry the heat, so more scattering can raise them.", "The carriers' speed along a direction is only its part that way, and the figures that name no direction are of the mean.", "Branches are counted from the lowest at each wavevector.", "The phonons' mesh has 378 wavevectors, and a listed mode's share of the heat is that of all its equivalent wavevectors together. The modes nearest Γ also stand for the longer waves that the mesh misses, so their shares, and those of the lowest frequencies, depend on the mesh.", "Tunnelling between branches is in the conductivity, and is left out of the shares of the heat and of the medians.", "Wavevectors q are in the reciprocal axes of the conventional cell.", "The values leave out spin–orbit coupling.", "The remaining notes are on the crystal's structure and ground state.", "In our tests on compounds of Rh, Ir, Pd, Pt or Au with oxygen or a halogen, the gap in r²SCAN+rVV10 was typically 30 to 50% narrower than HSE06's, which may itself be too wide."], "structure": {"cell": {"a": 12.018, "b": 5.822, "c": 6.81, "beta": 104.12}, "sites": [["Pt", "4a", 0, 0, 0], ["Se", "8f", 0.1394, 0.3964, 0.308], ["O", "4e", 0, 0.5265, 0.25], ["O", "8f", 0.1289, 0.2248, 0.1043], ["O", "8f", 0.1285, 0.2261, 0.5057]], "relaxed_in": "r²SCAN+rVV10", "starting_structure": "a guess, made by putting other elements into another crystal's structure, and relaxing or resizing it with learned potentials"}, "values": {"conductivity_W_per_m_K": 3.6, "conductivity_by_axis_W_per_m_K": {"a": 2.4, "b": 3.5, "c": 5.2}, "principal_conductivities_W_per_m_K": [2.2, 3.5, 5.2], "isotopically_pure_conductivity_W_per_m_K": 3.6, "conductivity_in_100_nm_grains_W_per_m_K": 2.7, "conductivity_by_axis_within_one_100_nm_grain_W_per_m_K": {"a": 1.6, "b": 2.5, "c": 4.2}, "frequency_below_which_heat_is_carried_in_100_nm_grains_cm-1": {"50%": 46, "90%": 186}, "percent_of_heat_by_the_lowest_three_branches_in_100_nm_grains": 63, "lattice_thermal_diffusivity_mm2_per_s": 1.7, "isochoric_heat_capacity_MJ_per_m3_K": 2.16, "heat_carriers": {"median_free_path_nm": 25, "median_speed_km_per_s": 1.8, "median_lifetime_ps": 14, "percent_of_heat_capacity_that_carries_half_the_heat": 1.8}, "heat_carriers_along_the_best_direction": {"median_speed_km_per_s": 1.5, "median_lifetime_ps": 10, "percent_of_heat_capacity_that_carries_half_the_heat": 2.4}, "heat_carriers_along_the_worst_direction": {"median_speed_km_per_s": 1.4, "median_lifetime_ps": 24, "percent_of_heat_capacity_that_carries_half_the_heat": 0.31}, "frequency_below_which_heat_is_carried_cm-1": {"50%": 38, "90%": 153}, "percent_of_heat_by_frequency_cm-1": {"0 to 50": 65, "50 to 100": 17, "100 to 150": 8, "150 to 200": 4, "200 to 250": 1, "250 to 300": 1, "over 300": 4}, "percent_of_heat_by_branch": {"1": 25, "2": 27, "3": 20, "4": 3, "5": 2, "6": 2, "7 to 48": 21}, "modes_that_carry_the_most_heat": [{"branch": 3, "at": "q = (1/3, 0, 0)", "equivalent_wavevectors": 2, "frequency_cm-1": 29, "speed_km_per_s": 2.8, "lifetime_ps": 40, "percent_of_heat": 1.9}, {"branch": 2, "at": "q = (0, 1/9, 0)", "equivalent_wavevectors": 2, "frequency_cm-1": 14, "speed_km_per_s": 2.1, "lifetime_ps": 96, "percent_of_heat": 1.7}, {"branch": 1, "at": "q = (1/3, 1/9, 0)", "equivalent_wavevectors": 4, "frequency_cm-1": 17, "speed_km_per_s": 2.0, "lifetime_ps": 45, "percent_of_heat": 1.6}, {"branch": 2, "at": "q = (0, 1/9, 1/7)", "equivalent_wavevectors": 4, "frequency_cm-1": 16, "speed_km_per_s": 1.9, "lifetime_ps": 55, "percent_of_heat": 1.5}, {"branch": 2, "at": "q = (1/3, 1/9, −1/7)", "equivalent_wavevectors": 4, "frequency_cm-1": 25, "speed_km_per_s": 2.2, "lifetime_ps": 36, "percent_of_heat": 1.5}, {"branch": 3, "at": "q = (0, 1/9, 1/7)", "equivalent_wavevectors": 4, "frequency_cm-1": 31, "speed_km_per_s": 3.1, "lifetime_ps": 20, "percent_of_heat": 1.5}, {"branch": 3, "at": "q = (0, 0, 1/7)", "equivalent_wavevectors": 2, "frequency_cm-1": 20, "speed_km_per_s": 2.7, "lifetime_ps": 43, "percent_of_heat": 1.4}, {"branch": 3, "at": "q = (1/3, 1/9, −1/7)", "equivalent_wavevectors": 4, "frequency_cm-1": 35, "speed_km_per_s": 2.7, "lifetime_ps": 22, "percent_of_heat": 1.4}], "heat_capacity_weighted_anharmonic_linewidth_percent_of_frequency": 1.7, "cubic_forces_at_classical_thermal_displacements_percent_of_harmonic": 15, "four_phonon_percent_of_heat_carrying_phonons_scattering": 10, "tunnelling_percent_of_conductivity": 4}, "ground_state": {"method": "r²SCAN+rVV10", "program": "dft", "energy_above_hull_meV_per_atom": 68, "magnetic_order": "none"}, "notes_on_the_results": {"notes": ["The direction of the lowest principal value lies along the normal to b and c.", "The conductivity would be 13% higher without four-phonon scattering, and unchanged in the relaxation-time approximation.", "Our own correction for the longest sound waves, which phono3py's mesh samples poorly, gives 11% of the conductivity.", "The grains' walls are taken to scatter every phonon. The conductivity in grains includes 0.16 W/(m K) of tunnelling, which was calculated again with the walls' scattering added to the modes' widths. The values by axis within one grain include tunnelling.", "Tunnelling isn't calculated again for the mean values without four-phonon scattering and with one isotope of each element, but is held at 0.16 W/(m K).", "By the fitted force constants, the lowest optical mode at Γ is 69 cm⁻¹, with 72% of its kinetic energy on Pt, 15% on O and 13% on Se; and the lowest mode of the waves that double the cell, at the zone-boundary point q = (1, 0, 0), is 19 cm⁻¹, moving the atoms mostly along c, with 48% of its kinetic energy on Pt, 33% on Se and 18% on O. Under 40 cm⁻¹ the fit can be off by tens of cm⁻¹, and can hide a weak instability. A mode can be low because its atoms are heavy, so these shares needn't show which atom is held most loosely.", "A separate calculation of its harmonic spectrum, by frozen waves, found no imaginary mode at its own wavevectors."]}, "run_times": {"this_property": ["Drawing of randomly displaced supercells: 2 s on 4 vCPUs (Intel Xeon).", "r²SCAN+rVV10 single point, 90 runs: from 5 s (48 atoms, 2×2×2 k-mesh) to 62 s (48 atoms, 36 k-points) on 16 vCPUs, summing to 22 min.", "r²SCAN DFPT permittivity and Born charges with their ground state (16 atoms, 96 k-points, further k-points of its own for the field's response): 56 s on 16 vCPUs (AMD EPYC).", "phono3py and FourPhonon, phonon Boltzmann transport with three-phonon scattering and randomly sampled four-phonon processes, after a fit of force constants to given forces (16 atoms, 378 three-phonon q-points): 4.4 min on 16 vCPUs (Intel Xeon).", "Together these used 7.2 vCPU-hours."]}}